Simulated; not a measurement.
{"formula": "Sr3Ti2O7", "space_group": "I4/mmm", "property": "refractive index and optical absorption", "method": {"name": "r²SCAN by independent particles, moved to HSE06's gap, without excitons, local fields, phonons or spin–orbit coupling", "program": "dft", "known_error": "In our tests on 54 crystals with direct gaps over 1.2 eV, it missed the refractive index measured below the gap by 3% on average, while Abbe numbers were about a quarter too high, and absorption near the edge was often only half the measured."}, "notes": ["The onsets share the error of HSE06's gap. In our tests on 25 oxides of early transition metals to which it gave 2 to 4 eV, HSE06 missed the measured gap, mostly an edge of absorption, by 0.4 eV on average, and was usually too wide.", "The remaining notes are on the crystal's structure and ground state.", "The gap in r²SCAN is typically 20 to 30% too narrow, by our tests."], "structure": {"cell": {"a": 3.903, "c": 20.343}, "sites": [["Sr", "2a", 0, 0, 0], ["Sr", "4e", 0, 0, 0.1843], ["Ti", "4e", 0, 0, 0.4024], ["O", "2b", 0, 0, 0.5], ["O", "4e", 0, 0, 0.3065], ["O", "8g", 0, 0.5, 0.0961]], "relaxed_in": "r²SCAN", "starting_structure": "a measured one from the Crystallography Open Database"}, "values": {"refractive_index_at_long_wavelengths": 2.12, "electronic_permittivity": 4.48, "refractive_index_at_589_nm": 2.19, "refractive_index_at_589_nm_by_polarisation": {"across c": 2.18, "along c": 2.21}, "birefringence_at_long_wavelengths": 0.027, "birefringence_at_589_nm": 0.029, "abbe_number": 22, "onset_of_direct_absorption_at_1_per_μm_eV": 3.8, "onset_above_band_gap_eV": 0.36, "onset_of_direct_absorption_at_10_per_μm_eV": 4.43, "direct_absorption_at_589_nm_per_μm": 0, "efficiency_of_an_ideal_solar_cell_0.5_μm_thick_by_direct_absorption_percent": 0.2}, "measured": ["The measured optical gap is 3.22 eV, taken as an indirect gap, at an unstated temperature, by photocurrent spectroscopy, taken here to be of the form with space group I4/mmm (Paranthaman et al., Materials Chemistry and Physics, 1986).", "A measured optical gap includes the effect of vibrations, which usually narrow it, by as much as 1 eV in the widest gaps. The exciton's binding lowers it too, and only some calculations include that. It can lie above a calculated one where the gap is indirect or forbidden, or where it is read from a Tauc plot, which depends on the kind of transition that is assumed.", "Measured: electronic permittivity 4.7 (powder, infrared reflectivity fit)."], "ground_state": {"method": "r²SCAN", "program": "dft", "energy_above_hull_meV_per_atom": 0, "magnetic_order": "none"}, "notes_on_the_results": {"notes": ["Every transition is moved up by 1.10 eV, which makes the least direct gap 3.73 eV, as in HSE06. The band gap in HSE06 is 3.44 eV, and without phonons nothing is absorbed between the two.", "The transition across r²SCAN's least direct gap, at Γ, is weak: its Kane energy 2|p|²/m is 0.37 eV, as a mean over polarisations (0.55 across c and 0.00 along c). That is summed over the 3 transitions within about 0.03 eV of the lowest. The first transition at that point whose mean Kane energy is 1 eV or more lies 0.44 eV higher.", "Some polarisation reaches 1 per μm at 3.77 eV, and at 4.28 eV all of them do, a spread of 0.50 eV. By axis, it is first reached at 3.77 eV across c and 4.28 eV along c.", "Up to 11 eV, the mean ε₂, smoothed, has peaks of 5.6 at 5.7 eV and 4.5 at 9.1 eV."]}, "run_times": {"this_property": ["HSE06 single point with band energies (12 atoms, 64 k-points, bands at 3 k-points): 5.5 min on 16 vCPUs (AMD EPYC).", "r²SCAN single point with independent-particle optics, 2 runs (12 atoms, 100 k-points): 5 s (1 k-point for the optics, 44 empty bands) and 71 s (60 empty bands) on 4 vCPUs (AMD EPYC).", "Together these used 92 vCPU-minutes."]}}